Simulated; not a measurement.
{"formula": "FeCo6Si3", "space_group": "P2_1/m", "property": "magnetic moments under pressure", "method": {"name": "r²SCAN, from cells of slightly less and more volume with the shape and atoms relaxed, at 0 K", "program": "dft", "known_error": "In our tests of r²SCAN on three strongly magnetic metals, the net moment's fall with pressure was within 12% of the measured one in two of them, but three times too small in YFe₂, and in 29 crystals whose d ln m/d ln V was 1 or more, another meta-GGA found no magnetic order in half, and typically differed by a factor of two in the rest."}, "notes": ["The remaining notes are on the crystal's structure and ground state.", "r²SCAN puts the magnetic metals Cr, Fe and Co too low in energy beside many of their compounds, so one that has been made can seem unstable, most of all where that element is among its competing phases.", "r²SCAN can give a metal moments that are too large, or that the real one lacks, and can choose the wrong order."], "values": {"log_moment_slope_with_log_volume": 0.5, "hydrostatic_bulk_modulus_GPa": 232}, "structure": {"cell": {"a": 6.825, "b": 3.912, "c": 8.323, "beta": 105.88}, "sites": [["Fe", "2e", 0.0523, 0.25, 0.3958], ["Co", "2e", 0.1611, 0.25, 0.7043], ["Co", "2e", 0.3628, 0.25, 0.3024], ["Co", "2e", 0.5425, 0.25, 0.9034], ["Co", "2e", 0.7422, 0.25, 0.4933], ["Co", "2e", 0.8496, 0.25, 0.7952], ["Co", "2e", 0.9413, 0.25, 0.0964], ["Si", "2e", 0.2436, 0.25, 0.0077], ["Si", "2e", 0.4549, 0.25, 0.6039], ["Si", "2e", 0.6514, 0.25, 0.1975]], "relaxed_in": "r²SCAN", "starting_structure": "a calculated one from the Alexandria database"}, "ground_state": {"method": "r²SCAN", "program": "dft", "energy_above_hull_meV_per_atom": 75, "magnetic_order": "ferromagnetic"}, "notes_on_the_results": {"notes": ["With 2% less and more volume (steps of 0.02 in ln V), and the shape and atoms relaxed, in the same magnetic order, the pressure changes by +4.88 and −4.42 GPa, which is a bulk modulus of 232 GPa. Each 1% of volume changes a by 0.34%, b by 0.33% and c by 0.35%, and the angles too.", "The integral of the spin density's size, which is 1.18 μB per atom, changes by −0.93% when squeezed and by +1.06% when stretched, so d ln m/d ln V is 0.50. The net moment changes by −0.034 and +0.054 μB per formula unit."]}, "run_times": {"this_property": ["r²SCAN relaxation in a fixed cell, 7 runs (20 atoms, 420 k-points, spin-polarised): from 3.0 min (2 steps) to 4.1 min (4 steps) on 16 vCPUs (Intel Xeon), summing to 24 min."]}}